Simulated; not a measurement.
{"stack_from_the_bottom_up": "Cu(111) | 2 atomic planes of Ta(110) | Cu(111)", "subject": "The electrical resistance and the adhesion of a thin crystalline layer between two conductors, as at the floor of a via in a chip's wiring.", "series": ["Conductors on both sides of 2 atomic planes of Ta(110) (what changes is the conductor, and with it the match of the lattices)", "Films of Ta(110) between two crystals of Cu(111) (what changes is the film's thickness)"], "method": {"structure": "Plane-wave PAW r²SCAN in our DFT code, at 0 K, with a smooth cutoff centred on 450 eV and no spin–orbit coupling. The slab has 160 atoms and 77 Å², with vacuum beyond it and a dipole correction. Its crystals share one plane lattice, at which each bulk was relaxed along the normal. Each lead's outer planes keep that bulk's spacing, and the upper ones move as one block. The rest was relaxed with 10 k-points in the plane and 0.2 eV of Gaussian smearing, without spin.", "search": "The learned potentials PET-MAD-XS and PET-MAD proposed forms, in 405 relaxations and short anneals. Those varied each crystal's translation and twin, and the number of each lead's atoms at its face (by whole formula units), which come from or go to its bulk. 2 of 2 independent searches ended within 0.01 J/m² of PET-MAD's lowest. r²SCAN relaxed 6 forms, and the lowest that kept both leads' crystals whole is given, whose start PET-MAD had put 0.02 J/m² over its own. The faces, their terminations and orientation, and the repeat were chosen, and not searched. The interfaces were kept sharp, so mixing and reaction weren't tried.", "resistance": "Landauer transmission at zero bias between two semi-infinite perfect crystals, from plane-wave PAW DFT in our DFT code, in r²SCAN, PBEsol and LAK (the meta-GGA of Lebeda, Aschebrock and Kümmel), all on one structure. The junction's potential comes from a slab of 300 atoms, with about 15 Å or more of each crystal, k-points that span 38 Å or more, a Gaussian smearing of 0.1 eV and no search for lower electronic states. Each crystal's potential comes from a bulk run of its own. The plane waves fade out smoothly around 450 eV in r²SCAN, 360 eV in PBEsol and 570 eV in LAK. The conductance per area, G, is averaged over the electrons' energies at 300 K, with the atoms at rest, and is summed over 74 inequivalent k-points in r²SCAN, on a fixed mesh of 12×12. With G₁ and G₂ the perfect crystals' ballistic conductances, the specific resistance is 1/G − (1/G₁ + 1/G₂)/2, a formula that takes the arriving electrons' directions to be randomised. 1 fΩ m² is 10⁻¹⁵ Ω m².", "adhesion": "The work of adhesion parts two materials. A bare lead is left with a perfect, pure face, for which any atoms come from or go to its bulk, and a film stays on its other side. The stack has the same layers from both ends, so only its upper side was parted. Each half keeps the stack's plane lattice, and was shaken and relaxed by r²SCAN, with no search for reconstructions. The energies are single points with 22 k-points and 0.15 eV of smearing, extrapolated to none, each with a search for lower electronic states, which tries other magnetic orders in r²SCAN only. PBEsol and RPBE use r²SCAN's structures, scaled evenly to their own mean volume of the two leads."}, "checks_and_errors": {"resistance": "This method missed its lab check. On sharp joins of 27 pairs of elemental metals, the main method differed from the resistances measured in cold, mostly sputtered multilayers by a factor of 1.8 on average, with 16 too high, and several off by over threefold. A magnet counted by a quarter of the sum of its two spins' resistances. Without the 4 pairs that mix most in those samples the mean factor was 1.6. Where two pairs' measurements differ by over 75%, it ordered them rightly 83% of the time. Through a layer of h-BN it was many orders of magnitude under the one measurement, whose transferred sheet may not have been in clean contact. We found no usable measurement for a conducting liner, a residue or a compound's join. As a second code, SIESTA with TBtrans repeated 88 of our smaller junctions in PBEsol, on the same structures and by the same formula. Of those, 53 had a liner or residue, and 81 were drawn at random. It gave no result on 2 more. It hadn't finished 2 more. Our DFT code's whole resistance differed from SIESTA's by a median 1.9%, and by at most 17%.", "adhesion": "Works of adhesion missed our lab check, on 12 similar pairs, nearly all with Cu. Clean cells at 0 K differed from the measurements, most of which were made hot, by 99% of their size on average (10 too high).", "our_tests_of_these_stacks": "In 12 stacks, longer leads with refined k-points moved the resistance by under 4%, but by 9% through graphene. In eight, denser k-points moved the work by under 1%. Relaxing 4 Å more of each lead moved the work by up to 3%, and the resistance by up to 4% in six joins and by 5, 9 and 21% through three crystalline films. In 11 such stacks drawn at random, a search of twice the effort from another seed found a form over 0.01 J/m² lower once, by 0.08 J/m². The match matters more: Mo(001) | TiN(001) | Mo(001) had about three times the resistance and twice the adhesion with Mo[100] along TiN[110], atom for atom, as with their cube axes aligned, at 8:9 cells.", "limits": "The film has no vacancies or grain boundaries, and its atoms are at rest, so it lacks a real film's own resistivity, and its resistance needn't rise with its thickness. A real liner is often amorphous, off its formula or oxidised. A small repeat has no widely spaced misfit dislocations, and fixes the crystals' orientation and strain."}, "layers_in_r²SCAN": {"lower Cu": {"crystal": "fcc", "surface_cells": 14, "principal_strains_in_the_plane_percent": [0.9, -1.0], "strain_along_the_normal_percent": 0.0}, "Ta": {"crystal": "bcc", "surface_cells": 10, "principal_strains_in_the_plane_percent": [2.1, -1.8], "height_from_its_lowest_atom_to_its_highest_A": 2.4, "mean_and_largest_distance_of_an_atom_from_its_crystal's_site_A": [0.09, 0.12], "least_angle_between_its_closest_rows_and_those_of_the_crystal_below_deg": 9}, "upper Cu": {"crystal": "fcc", "surface_cells": 14, "principal_strains_in_the_plane_percent": [0.9, -1.0], "strain_along_the_normal_percent": 0.0, "least_angle_between_its_closest_rows_and_those_of_the_crystal_below_deg": 9, "orientation": "the lower lead's, turned by 180° about the normal"}, "atoms_added_to_the_lower_and_the_upper_lead's_perfect_face": [0, 0]}, "resistance": {"by_method": {"r²SCAN": {"specific_resistance_fOhm_m2": 1.63, "conductance_per_fOhm_m2": 0.396, "perfect_crystal's_ballistic_conductance_per_fOhm_m2": 1.12, "percent_of_channels_reflected": 64.6, "change_in_the_resistance_on_every_other_k_point_percent": -1.1}, "PBEsol": {"specific_resistance_fOhm_m2": 1.44, "conductance_per_fOhm_m2": 0.4282, "perfect_crystal's_ballistic_conductance_per_fOhm_m2": 1.12, "percent_of_channels_reflected": 61.6, "change_in_the_resistance_on_every_other_k_point_percent": -0.7}, "LAK": {"specific_resistance_fOhm_m2": 1.9, "conductance_per_fOhm_m2": 0.3579, "perfect_crystal's_ballistic_conductance_per_fOhm_m2": 1.12, "percent_of_channels_reflected": 68.0, "change_in_the_resistance_on_every_other_k_point_percent": -0.5}}, "range_across_methods_as_percent_of_their_mean": 27.7, "what_it_adds_to_a_via_of_10_by_10_nm_in_r²SCAN_ohm": 16.3}, "adhesion": {"Ta | upper Cu": {"work_of_adhesion_J_m2": {"r²SCAN": 3.52, "PBEsol": 3.63, "RPBE": 2.79}, "work_functions_of_the_parted_faces_in_r²SCAN_eV": {"lower half": 4.9, "upper half": 4.85}}}, "other_low_forms": [{"upper_lead's_orientation": "turned by 180° about the normal from the given form's", "r²SCAN_energy_over_the_given_form_J_m2": 0.002, "r²SCAN_specific_resistance_fOhm_m2": 1.52}], "bonds_and_charges_in_r²SCAN": {"lower Cu | Ta": {"spacing_of_the_two_first_layers_A": 2.32, "their_ranges_of_heights_A": [0.42, 0.14], "pairs_of_the_two_materials": {"Cu-Ta": {"shortest_A": 2.53, "within_3.32_A": {"per_nm2": 45.2, "mean_A": 2.85}}}, "atoms_at_the_interface": {"lower Cu": {"Cu": {"atoms": 14, "mean_bader_charge_e": -0.21}}, "Ta": {"Ta": {"atoms": 10, "mean_bader_charge_e": 0.31}}}}, "Ta | upper Cu": {"spacing_of_the_two_first_layers_A": 2.32, "their_ranges_of_heights_A": [0.15, 0.32], "pairs_of_the_two_materials": {"Ta-Cu": {"shortest_A": 2.53, "within_3.32_A": {"per_nm2": 42.6, "mean_A": 2.83}}}, "atoms_at_the_interface": {"Ta": {"Ta": {"atoms": 10, "mean_bader_charge_e": 0.3}}, "upper Cu": {"Cu": {"atoms": 14, "mean_bader_charge_e": -0.21}}}}, "the leads' deeper relaxed planes": {"lower Cu": {"Cu": {"atoms": 28, "mean_bader_charge_e": 0.0}}, "upper Cu": {"Cu": {"atoms": 28, "mean_bader_charge_e": 0.0}}}, "net_bader_charge_e_per_nm2": {"lower Cu": -3.9, "Ta": 7.9, "upper Cu": -3.9}}, "structure": {"about": "The relaxed slab. Its first 28 atoms and its next 28 are perfect crystal, which the lower and the upper lead continue.", "cell_A": [[8.7011, 0.0, 0.0], [2.3078, 8.8977, 0.0], [0.0, 0.0, 37.0]], "atoms_A": [["Cu", 5.937, 5.156, 8.565], ["Cu", 5.975, 7.699, 8.565], ["Cu", 3.705, 1.343, 8.565], ["Cu", 3.743, 3.885, 8.565], ["Cu", 3.781, 6.427, 8.565], ["Cu", 1.511, 0.072, 8.565], ["Cu", 1.549, 2.614, 8.565], ["Cu", 1.587, 5.156, 8.565], ["Cu", 10.326, 7.699, 8.565], ["Cu", 8.056, 1.343, 8.565], ["Cu", 8.093, 3.885, 8.565], ["Cu", 8.131, 6.427, 8.565], ["Cu", 5.861, 0.072, 8.565], ["Cu", 5.899, 2.614, 8.565], ["Cu", 5.246, 6.445, 6.5], ["Cu", 2.976, 0.09, 6.5], ["Cu", 3.014, 2.632, 6.5], ["Cu", 3.052, 5.174, 6.5], ["Cu", 3.09, 7.716, 6.5], ["Cu", 0.82, 1.361, 6.5], ["Cu", 9.559, 3.903, 6.5], ["Cu", 9.597, 6.445, 6.5], ["Cu", 7.327, 0.09, 6.5], ["Cu", 7.365, 2.632, 6.5], ["Cu", 7.402, 5.174, 6.5], ["Cu", 7.44, 7.716, 6.5], ["Cu", 5.17, 1.361, 6.5], ["Cu", 5.208, 3.903, 6.5], ["Cu", 2.865, 8.309, 27.894], ["Cu", 2.827, 5.767, 27.894], ["Cu", 2.789, 3.225, 27.894], ["Cu", 2.751, 0.683, 27.894], ["Cu", 5.021, 7.038, 27.894], ["Cu", 4.984, 4.496, 27.894], ["Cu", 4.946, 1.954, 27.894], ["Cu", 7.216, 8.309, 27.894], ["Cu", 7.178, 5.767, 27.894], ["Cu", 7.14, 3.225, 27.894], ["Cu", 7.102, 0.683, 27.894], ["Cu", 9.372, 7.038, 27.894], ["Cu", 9.334, 4.496, 27.894], ["Cu", 0.595, 1.954, 27.894], ["Cu", 8.567, 0.701, 29.959], ["Cu", 2.136, 7.056, 29.959], ["Cu", 2.098, 4.514, 29.959], ["Cu", 2.06, 1.972, 29.959], ["Cu", 4.33, 8.327, 29.959], ["Cu", 4.293, 5.785, 29.959], ["Cu", 4.255, 3.243, 29.959], ["Cu", 4.217, 0.701, 29.959], ["Cu", 6.487, 7.056, 29.959], ["Cu", 6.449, 4.514, 29.959], ["Cu", 6.411, 1.972, 29.959], ["Cu", 8.681, 8.327, 29.959], ["Cu", 8.643, 5.785, 29.959], ["Cu", 8.605, 3.243, 29.959], ["Cu", 7.883, 1.285, 14.831], ["Cu", 8.056, 3.697, 14.603], ["Cu", 8.294, 6.362, 14.889], ["Cu", 5.817, 2.555, 14.532], ["Cu", 6.122, 5.11, 14.821], ["Cu", 5.816, 7.643, 14.952], ["Cu", 3.606, 1.41, 14.683], ["Cu", 3.856, 3.884, 14.724], ["Cu", 3.712, 6.31, 14.895], ["Cu", 1.452, 0.122, 14.807], ["Cu", 1.5, 2.573, 14.729], ["Cu", 1.583, 4.963, 14.774], ["Cu", 10.377, 7.686, 14.862], ["Cu", 7.322, 2.538, 12.581], ["Cu", 7.41, 5.136, 12.679], ["Cu", 7.388, 7.633, 12.818], ["Cu", 5.107, 1.254, 12.631], ["Cu", 5.205, 3.899, 12.611], ["Cu", 5.212, 6.39, 12.785], ["Cu", 2.93, 0.017, 12.723], ["Cu", 2.986, 2.617, 12.637], ["Cu", 3.03, 5.137, 12.697], ["Cu", 3.065, 7.661, 12.746], ["Cu", 0.762, 1.305, 12.69], ["Cu", 9.539, 3.848, 12.623], ["Cu", 9.592, 6.392, 12.738], ["Cu", 7.259, 0.008, 12.758], ["Cu", 6.652, 3.876, 10.592], ["Cu", 6.666, 6.414, 10.656], ["Cu", 4.393, 0.024, 10.629], ["Cu", 4.453, 2.592, 10.603], ["Cu", 4.481, 5.158, 10.617], ["Cu", 4.51, 7.673, 10.65], ["Cu", 2.252, 1.312, 10.631], ["Cu", 2.299, 3.878, 10.599], ["Cu", 2.32, 6.417, 10.637], ["Cu", 0.044, 0.041, 10.647], ["Cu", 8.807, 2.587, 10.594], ["Cu", 8.839, 5.151, 10.613], ["Cu", 8.853, 7.672, 10.665], ["Cu", 6.596, 1.294, 10.601], ["Ta", 7.155, 6.942, 17.151], ["Ta", 9.378, 8.695, 17.132], ["Ta", 0.573, 1.584, 17.067], ["Ta", 2.758, 3.393, 17.037], ["Ta", 4.946, 5.184, 17.104], ["Ta", 8.294, 4.322, 17.068], ["Ta", 1.768, 6.09, 17.147], ["Ta", 3.96, 7.835, 17.174], ["Ta", 3.867, 0.689, 17.122], ["Ta", 6.096, 2.489, 17.042], ["Ta", 5.658, 7.401, 19.432], ["Ta", 5.517, 0.31, 19.384], ["Ta", 7.712, 2.09, 19.311], ["Ta", 1.247, 3.837, 19.306], ["Ta", 3.469, 5.597, 19.38], ["Ta", 6.574, 4.672, 19.329], ["Ta", 8.73, 6.463, 19.397], ["Ta", 2.207, 8.288, 19.393], ["Ta", 2.137, 1.155, 19.32], ["Ta", 4.375, 2.909, 19.284], ["Cu", 4.895, 4.475, 21.558], ["Cu", 4.968, 1.852, 21.66], ["Cu", 7.224, 8.177, 21.735], ["Cu", 7.105, 5.792, 21.672], ["Cu", 7.038, 3.188, 21.648], ["Cu", 7.142, 0.612, 21.605], ["Cu", 9.43, 7.09, 21.786], ["Cu", 9.141, 4.498, 21.663], ["Cu", 0.603, 1.899, 21.512], ["Cu", 2.988, 8.285, 21.805], ["Cu", 2.633, 5.7, 21.774], ["Cu", 2.747, 3.176, 21.497], ["Cu", 2.872, 0.55, 21.707], ["Cu", 4.896, 6.895, 21.822], ["Cu", 4.22, 5.68, 23.811], ["Cu", 4.207, 3.179, 23.687], ["Cu", 4.218, 0.646, 23.796], ["Cu", 6.449, 6.996, 23.816], ["Cu", 6.398, 4.467, 23.73], ["Cu", 6.387, 1.916, 23.744], ["Cu", 8.665, 8.302, 23.801], ["Cu", 8.607, 5.752, 23.777], ["Cu", 8.557, 3.17, 23.71], ["Cu", 8.547, 0.669, 23.747], ["Cu", 2.128, 7.022, 23.842], ["Cu", 2.025, 4.408, 23.749], ["Cu", 2.031, 1.908, 23.678], ["Cu", 4.341, 8.282, 23.851], ["Cu", 3.577, 7.012, 25.865], ["Cu", 3.515, 4.453, 25.832], ["Cu", 3.48, 1.939, 25.81], ["Cu", 5.776, 8.294, 25.867], ["Cu", 5.723, 5.735, 25.841], ["Cu", 5.673, 3.205, 25.808], ["Cu", 5.653, 0.673, 25.849], ["Cu", 7.927, 7.019, 25.847], ["Cu", 7.875, 4.468, 25.814], ["Cu", 7.836, 1.938, 25.823], ["Cu", 10.119, 8.302, 25.852], ["Cu", 10.075, 5.734, 25.838], ["Cu", 1.321, 3.191, 25.813], ["Cu", 1.296, 0.676, 25.833], ["Cu", 5.656, 0.044, 14.927]]}, "run_times": ["r²SCAN relaxation of a bulk crystal, in our DFT code, 2 runs (1 atoms): 5 s each on 8 vCPUs (AMD EPYC).", "r²SCAN relaxation of the bulk crystals on their common plane lattice, in our DFT code (1 atoms): 89 s on 8 vCPUs (AMD EPYC).", "search for the stack's forms with the learned potentials PET-MAD-XS and PET-MAD, 2 runs (160 atoms): 702 to 971 s each on 16 vCPUs (AMD EPYC, Intel Xeon).", "r²SCAN relaxation of the stack, in our DFT code, 5 runs (156 to 160 atoms): 25 to 46 s each on one H200.", "r²SCAN relaxation of the stack, in our DFT code (159 atoms): 27 s on one H100.", "r²SCAN single point of a strained bulk crystal, in our DFT code (1 atoms): 66 s on 8 vCPUs (AMD EPYC).", "r²SCAN single point, in our DFT code, 4 runs (70 to 160 atoms): 29 to 162 s each on one H200.", "r²SCAN relaxation of one of the parted halves, in our DFT code, 2 runs (70 to 90 atoms): 12 to 15 s each on one H200.", "PBEsol relaxation of a bulk crystal, in our DFT code (1 atoms): 5 s on 8 vCPUs (AMD EPYC).", "PBEsol single point, in our DFT code (90 atoms): 30 s on one H100.", "RPBE relaxation of a bulk crystal, in our DFT code (1 atoms): 5 s on 8 vCPUs (AMD EPYC).", "RPBE single point, in our DFT code, 3 runs (70 to 160 atoms): 25 to 54 s each on one H200.", "PBEsol single point, in our DFT code, 2 runs (70 to 160 atoms): 17 to 51 s each on one H200.", "r²SCAN transmission in our DFT code (300 atoms): 153 s on one H100.", "PBEsol transmission in our DFT code (300 atoms): 112 s on one H200.", "LAK transmission in our DFT code (300 atoms): 177 s on one H200.", "r²SCAN transmission in our DFT code (300 atoms): 137 s on one H200."]}